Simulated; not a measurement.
{"formula": "Hg3Se2Cl2", "space_group": "I2_13", "property": "infrared spectrum", "method": {"name": "r²SCAN+rVV10, from the harmonic vibrations at Γ and the Born charges, with the response to a field in r²SCAN", "program": "dft", "known_error": "In our tests of r²SCAN on 200 measured infrared and Raman lines of 41 crystals, half of the frequencies were within 1.6% and nine in ten within 7%, soft ones worst, but no intensity was compared with a measurement."}, "notes": ["By symmetry, the optical modes are 3A + 3E, seen in Raman spectra alone; and 10T, seen in both Raman and infrared spectra.", "Only a few kinds of bond are examined in naming a mode's motion, so it may also stretch others.", "The lines are at their harmonic, transverse frequencies. Stability away from Γ wasn't calculated. Intensities are areas, averaged over directions and for a mole of the formula as it's written. A relative one has the largest as 100, and is null where symmetry forbids the line. Only the main shares of the kinetic energy are given.", "The values leave out spin–orbit coupling.", "The remaining notes are on the crystal's structure and ground state.", "The gap in r²SCAN+rVV10 is typically 20 to 30% too narrow, by our tests."], "values": {"infrared_active_lines": 10, "strongest_line_cm-1": 110, "its_intensity_km_per_mol": 420, "total_intensity_km_per_mol": 931, "highest_polar_longitudinal_frequency_cm-1": 223, "lines": [{"frequency_cm-1": 25, "symmetry": "T", "relative_intensity": 1, "raman_active": true, "kinetic_energy": "Hg 97%"}, {"frequency_cm-1": 35, "symmetry": "T", "relative_intensity": 0, "raman_active": true, "kinetic_energy": "Hg 64%, Se 36%"}, {"frequency_cm-1": 41, "symmetry": "E", "relative_intensity": null, "raman_active": true, "kinetic_energy": "Hg 98%"}, {"frequency_cm-1": 51, "symmetry": "A", "relative_intensity": null, "raman_active": true, "kinetic_energy": "Hg 100%"}, {"frequency_cm-1": 58, "symmetry": "T", "relative_intensity": 18, "raman_active": true, "kinetic_energy": "Hg 78%, Se 20%"}, {"frequency_cm-1": 78, "symmetry": "T", "relative_intensity": 3, "raman_active": true, "kinetic_energy": "Hg 87%"}, {"frequency_cm-1": 83, "symmetry": "A", "relative_intensity": null, "raman_active": true, "kinetic_energy": "Cl 95%"}, {"frequency_cm-1": 94, "symmetry": "T", "relative_intensity": 19, "raman_active": true, "kinetic_energy": "Cl 90%"}, {"frequency_cm-1": 104, "symmetry": "E", "relative_intensity": null, "raman_active": true, "kinetic_energy": "Cl 71%, Se 27%"}, {"frequency_cm-1": 110, "symmetry": "T", "relative_intensity": 100, "raman_active": true, "kinetic_energy": "Cl 75%"}, {"frequency_cm-1": 132, "symmetry": "T", "relative_intensity": 58, "raman_active": true, "kinetic_energy": "Cl 94%"}, {"frequency_cm-1": 181, "symmetry": "A", "relative_intensity": null, "raman_active": true, "kinetic_energy": "Se 96%", "motion": "stretches Hg–Se"}, {"frequency_cm-1": 182, "symmetry": "T", "relative_intensity": 0, "raman_active": true, "kinetic_energy": "Se 81%, Cl 19%", "motion": "stretches Hg–Se"}, {"frequency_cm-1": 183, "symmetry": "E", "relative_intensity": null, "raman_active": true, "kinetic_energy": "Se 72%, Cl 28%", "motion": "stretches Hg–Se"}, {"frequency_cm-1": 209, "symmetry": "T", "relative_intensity": 13, "raman_active": true, "kinetic_energy": "Se 61%, Hg 38%", "motion": "stretches Hg–Se"}, {"frequency_cm-1": 221, "symmetry": "T", "relative_intensity": 8, "raman_active": true, "kinetic_energy": "Se 59%, Hg 39%", "motion": "stretches Hg–Se"}]}, "structure": {"cell": {"a": 9.058}, "sites": [["Hg", "12b", 0.3084, 0, 0.25], ["Se", "8a", 0.2768, 0.2768, 0.2768], ["Cl", "8a", 0.0189, 0.0189, 0.0189]], "relaxed_in": "r²SCAN+rVV10", "starting_structure": "a measured one from the Crystallography Open Database"}, "ground_state": {"method": "r²SCAN+rVV10", "program": "dft", "energy_above_hull_meV_per_atom": 0, "magnetic_order": "none"}, "notes_on_the_results": {"notes": ["The Born charges, as means over directions and each element's atoms, are 2.04 for Hg, −1.15 for Se and −1.90 for Cl. A line's dipole needn't follow from the mean Born charges, since their principal values run from 1.75 to 2.56 for Hg, from −1.42 to −0.62 for Se and from −2.20 to −1.30 for Cl. A flat surface's strongest phonon polariton, at which the permittivity is −1, lies at 157 cm⁻¹, and most of its motion is that of lines of higher frequency than the one at 110 cm⁻¹."]}, "run_times": {"this_property": ["r²SCAN+rVV10 finite-difference Γ-point phonons with their ground state (14 atoms, 4×4×4 k-mesh): 98 s on 16 vCPUs (Intel Xeon).", "r²SCAN DFPT permittivity and Born charges with their ground state (14 atoms, 4×4×4 k-mesh, further k-points of its own for the field's response): 21 s on 16 vCPUs (AMD EPYC).", "Together these used 32 vCPU-minutes."]}}